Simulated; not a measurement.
{"formula": "K3SiTe3", "space_group": "C2/m", "property": "Seebeck coefficient against doping and temperature", "of": {"carriers": "holes"}, "method": {"name": "Boltzmann equation at a constant relaxation time, on HSE06's bands with spin–orbit coupling, as our own script fitted them to its levels and r²SCAN's", "program": "The DFT code and BoltzTraP2 26.3.1", "known_error": "In our only tests with gaps over 1 eV in r²SCAN, on three oxides and TiCoSb, whose gaps reach 2.2 eV, it fell short of all 14 measured coefficients, typically by a third."}, "notes": ["BoltzTraP2 interpolated the bands from 232 k-points that symmetry leaves distinct, and misses further points near the edges by about 1 meV.", "Each mass is that of one parabolic band with as many holes and the same conductivity or Seebeck coefficient.", "The values without an axis are for grains of all orientations side by side. In so low a symmetry the axes are the conductivity's principal ones, which are found anew at each doping and temperature.", "While one sign of carrier conducts, the coefficient depends on how the relaxation time changes with energy, and not on its length. The second set of values has scattering in proportion to the density of states, which in doped crystals missed measurements by more, nearly always falling short, and sometimes had the wrong sign.", "The highest power factor is sought among the dopings of 10¹⁷ to 10²¹ per cm³ that give the coefficient the carriers' own sign, and leave the Fermi level within 0.5 eV of the gap.", "Doping only moves the Fermi level in the static crystal's bands, which is crude at 10²¹ per cm³. Phonon drag and polarons are left out, and whether the crystal can be so doped or so heated isn't calculated.", "The remaining notes are on the crystal's structure and ground state.", "The gap in r²SCAN+rVV10 is typically 20 to 30% too narrow, by our tests."], "values": {"net_doping_per_cm3": [1e+18, 1e+19, 1e+20, 1e+21], "seebeck_coefficient_microvolt_per_K": {"300 K": [499, 304, 133, 40], "600 K": [607, 410, 222, 73], "900 K": [672, 474, 280, 108]}, "seebeck_coefficient_with_scattering_by_density_of_states_microvolt_per_K": {"300 K": [431, 237, 70, -34], "600 K": [529, 332, 142, -13], "900 K": [594, 396, 200, 24]}, "seebeck_coefficient_by_axis_microvolt_per_K": {"best conducting": {"300 K": [501, 306, 134, 51], "600 K": [610, 412, 225, 82], "900 K": [678, 480, 286, 115]}, "second": {"300 K": [496, 301, 131, 26], "600 K": [601, 403, 214, 58], "900 K": [662, 464, 270, 94]}, "third": {"300 K": [497, 302, 132, 29], "600 K": [610, 413, 224, 65], "900 K": [671, 473, 278, 104]}}, "conductivity_over_relaxation_time_1e18_per_ohm_m_s": {"300 K": [0.025, 0.25, 2.2, 10], "600 K": [0.017, 0.17, 1.5, 8.4], "900 K": [0.011, 0.11, 1.0, 6.5]}, "conductivity_over_relaxation_time_by_axis_1e18_per_ohm_m_s": {"best conducting": {"300 K": [0.04, 0.39, 3.5, 18], "600 K": [0.027, 0.26, 2.4, 14], "900 K": [0.017, 0.17, 1.6, 11]}, "second": {"300 K": [0.023, 0.23, 2.0, 8.9], "600 K": [0.015, 0.15, 1.3, 6.8], "900 K": [0.0092, 0.092, 0.86, 5.2]}, "third": {"300 K": [0.013, 0.13, 1.1, 5.0], "600 K": [0.009, 0.089, 0.8, 4.1], "900 K": [0.0058, 0.057, 0.54, 3.3]}}, "fermi_level_below_the_valence_band_top_eV": {"300 K": [-0.09, -0.02, 0.06, 0.2], "600 K": [-0.24, -0.12, 0.0, 0.17], "900 K": [-0.44, -0.26, -0.08, 0.14]}, "conductivity_mass_in_electron_masses": {"300 K": [1.1, 1.1, 1.3, 2.7], "600 K": [1.7, 1.7, 1.9, 3.4], "900 K": [2.6, 2.6, 2.8, 4.3]}, "seebeck_mass_in_electron_masses": {"300 K": [1.0, 1.0, 1.1, 1.3], "600 K": [1.2, 1.2, 1.2, 1.3], "900 K": [1.3, 1.3, 1.3, 1.3]}, "highest_power_factor_over_relaxation_time_1e10_W_per_m_K2_s": {"300 K": 3.9, "600 K": 8.1, "900 K": 10}, "doping_at_that_power_factor_per_cm3": {"300 K": 9e+19, "600 K": 2e+20, "900 K": 3e+20}, "seebeck_coefficient_at_that_power_factor_microvolt_per_K": {"300 K": 140, "600 K": 169, "900 K": 183}, "gap_of_these_bands_eV": 2.54}, "structure": {"cell": {"a": 9.602, "b": 13.567, "c": 8.82, "beta": 116.99}, "sites": [["K", "4e", 0.25, 0.25, 0], ["K", "4h", 0, 0.1579, 0.5], ["K", "4i", 0.2923, 0, 0.3249], ["Si", "4i", 0.3921, 0, 0.8605], ["Te", "4i", 0.1361, 0, 0.8783], ["Te", "8j", 0.0977, 0.3483, 0.2983]], "relaxed_in": "r²SCAN+rVV10", "starting_structure": "a measured one from the Crystallography Open Database"}, "ground_state": {"method": "r²SCAN+rVV10", "program": "dft", "energy_above_hull_meV_per_atom": 0, "magnetic_order": "none"}, "notes_on_the_results": {"notes": ["The bands are r²SCAN's, corrected by a fit to HSE06's own levels at 35 k-points. Near the edges the fit misses a point that is left out of it by about 2 meV, on average.", "The bands have a gap of 2.54 eV, against a gap of 2.14 eV in r²SCAN with spin–orbit coupling.", "Within 0.3 eV of their top, the valence bands have maxima at the zone-boundary point k = (0, 1, 0) (one valley). Here k is in the reciprocal axes of the conventional cell. Valleys with a barrier of under 15 meV between them count as one."]}, "run_times": {"this_property": ["r²SCAN single point (14 atoms, 3×3×3 k-mesh): 11 s on 4 vCPUs (AMD EPYC).", "r²SCAN single point (14 atoms, 84 k-points): 10 s on 16 vCPUs (AMD EPYC).", "r²SCAN single point with band energies, 3 runs (14 atoms, 3×3×3 k-mesh): from 10 s (bands at 27 k-points) to 11 s (bands at 77 k-points) on 16 vCPUs (AMD EPYC), summing to 31 s.", "r²SCAN+SOC single point with band energies, 6 runs (14 atoms, 3×3×3 k-mesh): from 14 s (bands at 11 k-points) to 95 s (bands at 85 k-points) on 16 vCPUs, summing to 5.1 min.", "Gaussian-process model of a hybrid's correction to the bands, 3 runs: 2 s each on 4 vCPUs (Intel Xeon), summing to 6 s.", "HSE06+SOC single point with band energies, 3 runs (14 atoms, 8 k-points, light settings): from 96 s to 1.7 min (both of those: bands at 9 k-points) on 32 vCPUs, summing to 5.0 min.", "BoltzTraP2, band interpolation and Boltzmann transport (14 atoms, 11 bands, 232 irreducible k-points): 4 s on 4 vCPUs (Intel Xeon).", "BoltzTraP2, band interpolation and search for valleys (14 atoms, 11 bands, 232 irreducible k-points): 2 s on 4 vCPUs (Intel Xeon).", "Together these used 4.2 vCPU-hours."]}}